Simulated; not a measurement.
{"property": "hyperfine couplings of a paramagnetic defect, as ESR and ENDOR would see them", "host": "zinc-blende InP", "formula": "InP", "defect": "C on a site of P next to a vacancy of P", "symbol": "C_P–v_P", "charge": 1, "spin_S": "1/2", "method": "Every coupling is calculated by DFT, and not measured, in the plane-wave PAW program VASP 6.6.1 (a patched build), with the tensors as in Szász, Hornos, Marsman and Gali (Phys. Rev. B 88, 075202). Each is under its method's name: the screened hybrid HSE06; DD-PBE0, an unscreened hybrid with a share of 1/ε∞ = 0.103 of exact exchange (with ε∞ from r²SCAN in our DFT code); the meta-GGA r²SCAN; or the GGA PBEsol. With less exact exchange a trapped carrier tends to spread further. The cell has 216 sites, on r²SCAN's lattice from our DFT code, with one mean-value k-point, a cutoff of 400 eV and the PAW files C, In and P_GW. The starting structure and the spin came from an earlier search over sites, shapes and spins, in r²SCAN and HSE06 in our DFT code. HSE06 relaxed it at that spin, aiming at forces under 0.05 eV/Å. Each method was then made self-consistent at that one structure and spin, from HSE06's orbitals. To show the one k-point's error, which is probably smaller in the hybrids, PBEsol was also run on a 2×2×2 Monkhorst–Pack mesh. The contact term includes VASP's perturbative term for the core's polarisation at C, which VASP finds with a GGA's potential in every method. It leaves out the frozen core's polarisation at In and P. No quadrupole coupling is given for In, as the field gradient there depends too much on the PAW file or on spin–orbit coupling. The calculation is scalar-relativistic, with no spin–orbit coupling, and so has no g shift and no orbital term. It has no vibrations either. Nuclear spins, moments and abundances are from EasySpin's table, after Stone (IAEA INDC(NDS)-0658 and 0650).", "lab_check": "For nuclei other than transition-metal guests' own, the method passed its check against 73 measured couplings of 45 centres: HSE06's median error in a coupling's size was 7%, with 65 within 30%. DD-PBE0's was 7%, r²SCAN's 10% and PBEsol's 19%. HSE06's median error in 16 measured quadrupole couplings' sizes was 8%, and 58 of 71 centres had the point group of their source's model. Signs weren't checked, and many of the measured values were read from abstracts or from others' tables. Another 8 measured centres have no finished calculation.", "known_error": "In tests in HSE06 on a few centres, the largest coupling of the atom with the most spin changed by up to 7% in a cell twice as large (5 centres, in SiC, AlN, Si₃N₄ and HfO₂), by up to 3% with a higher cutoff and finer grids (9 centres), and by under 1% when relaxed further (10). In the first two of those tests, weaker couplings changed by up to 11% and 6%. All of those were at the Γ point. For five more centres in smaller cells of InGaZnO₄, In₂O₃ and ZnO, three of them at a mean-value point, the higher cutoff and finer grids changed none by over 4%. In narrower gaps the spin reaches further, and the errors are larger: for Se⁺ in Si, in PBEsol, 512 sites on a mesh changed the nearest Si's coupling by about 20%, and a weaker one by over a factor of two. Each PAW file was tested on a few small radicals or free ions, against all-electron X2C in PySCF in the same functional, with the coupling's operator by our own code. Each isotope below has VASP's error in a for the worst test with s-like spin, and for the worst with pure p or d spin, whose a comes from polarisation alone, where there was such a test. Those errors are percentages of the all-electron HSE06 value, and a positive one lies on the side away from zero. With p or d spin, much of r²SCAN's and PBEsol's difference from HSE06 in a is this error in the core's treatment, so b and the atoms' spins compare the functionals more fairly. The field gradients weren't tested in that way. Quadrupole couplings of B, Zn, Ga, Ge and In may be somewhat off. Searching 61 defects again, with three times the random moves, found a lower state at 7 of their 183 stable charges (4%).", "definitions": "Couplings are for H = S·A·I, with the state's whole spin S, and include the sign of the isotope's magnetic moment. The isotropic part a is the contact term. The axial part b is half of the dipolar principal value of largest size, so an axial tensor has a + 2b along its axis and a − b across it. At g = 2, 28.0 MHz splits a line by 1 mT. Vzz is the electric field gradient's principal value of largest size, and η is |Vxx − Vyy|/|Vzz|. In the methods other than HSE06, b and Vzz are from the principal values whose axes lie nearest to HSE06's. An atom's spin is the net spin, in electrons, of all the space that is nearer to it than to any other atom, so a vacancy's is shared among its neighbours. The parts by angular momentum are those within its PAW sphere, which misses much of a diffuse orbital and can take in some of a neighbour's. Places are in Å from the defect's middle. They and the axes are in the Cartesian frame of the primitive cell below. A small v is a vacancy.", "notes": ["In the search this charge was never the lowest, at any Fermi level in the gap, so it would be seen only out of equilibrium, as after light or irradiation."], "structure_in_HSE06": {"in_words": "One C lies on a 4-fold site of P, with 4 In at 2.17 to 2.26 Å. A 4-fold site of P is empty, 4.25 Å from the C. Of the host's other atoms, these have drawn together: In–In from 4.18 to 3.41 Å.", "atoms_as_element_x_y_z_spin": ["C 0.00 -1.50 1.50 0.01", "In 1.52 -0.41 0.41 0.05", "In -1.26 -2.78 0.18 0.00", "In -1.26 -0.18 2.78 0.00", "In 1.30 -2.81 2.82 0.00", "In 1.50 3.06 -3.05 0.29", "In -1.62 3.13 0.10 0.15", "In -1.66 -0.14 -3.16 0.15"]}, "spin_on_all_atoms_by_element": {"HSE06": {"C": 0.01, "In": 0.72, "P": 0.27}, "DD-PBE0": {"C": 0.01, "In": 0.7, "P": 0.29}, "r²SCAN": {"C": 0.01, "In": 0.69, "P": 0.3}, "PBEsol": {"C": 0.01, "In": 0.69, "P": 0.31}, "PBEsol on the mesh": {"C": 0.0, "In": 0.68, "P": 0.31}}, "isotopes": {"¹³C": {"I": "1/2", "γ/2π_MHz/T": 10.708, "natural_abundance_percent": 1.07, "tests_on_radicals": {"with s-like spin": {"all_electron_a_in_HSE06_MHz": 288, "VASP's_error_percent": {"HSE06": 1, "r²SCAN": 9, "PBEsol": 5}}, "with pure p spin": {"all_electron_a_in_HSE06_MHz": 83.2, "VASP's_error_percent": {"HSE06": 5, "r²SCAN": 40, "PBEsol": 19}}, "VASP's_error_in_b_in_HSE06_percent": 3}}, "¹¹⁵In": {"I": "9/2", "γ/2π_MHz/T": 9.386, "Q_barn": 0.77, "natural_abundance_percent": 95.71, "tests_on_radicals": {"with s-like spin": {"all_electron_a_in_HSE06_MHz": 3007, "VASP's_error_percent": {"HSE06": -1, "r²SCAN": 1, "PBEsol": 4}}, "with pure p spin": {"all_electron_a_in_HSE06_MHz": -489, "VASP's_error_percent": {"HSE06": 8, "r²SCAN": 53, "PBEsol": 2}}, "VASP's_error_in_b_in_HSE06_percent": 2}}, "³¹P": {"I": "1/2", "γ/2π_MHz/T": 17.251, "natural_abundance_percent": 100.0, "tests_on_radicals": {"with s-like spin": {"all_electron_a_in_HSE06_MHz": 1159, "VASP's_error_percent": {"HSE06": 2, "r²SCAN": -4, "PBEsol": 3}}, "with pure p spin": {"all_electron_a_in_HSE06_MHz": 131, "VASP's_error_percent": {"HSE06": 14, "r²SCAN": -21, "PBEsol": 31}}, "VASP's_error_in_b_in_HSE06_percent": -1}}}, "about_the_shells": "No symmetry was imposed on the runs. The approximate point group has those of the crystal's operations that keep the nearby atoms within 0.07 Å (0.2 Å in a flexible network, if its bonds match), and the main spins and their couplings within 15%, in HSE06 or on a mesh if one was run. Spins and tensors are averaged over it, since the supercell and its k-point often have less symmetry than the defect. Where they split like nuclei by more than that, the group found is too low. A shell is the nuclei of one element that lie about as far from the defect's middle and whose principal values match within about 5% of the largest, by symmetry or by chance. Its values are their mean, and its place, neighbours and axis are those of one of them. Only the defect's own atoms, those with the most spin and the most strongly coupled are given, and none that lies nearly as close to the defect's image in the next cell. The values are for one frozen structure, whose spin can be gathered on fewer atoms than ESR finds. A real centre that hops or tunnels between like distortions shows their average, and one on another of the host's sites may differ.", "approximate_point_group": "Cs", "shells": [{"nucleus": "¹³C", "count": 1, "role": "the defect's own", "place_Å": "0.00 -1.50 1.50", "from_the_nearest_atom_with_the_most_spin_Å": 6.62, "neighbours": "4 In at 2.17 to 2.26 Å", "spin_on_each_atom": {"HSE06": 0.006, "DD-PBE0": 0.006, "r²SCAN": 0.007, "PBEsol": 0.006, "PBEsol on the mesh": 0.004}, "spin_in_its_sphere_in_HSE06": {"p": 0.003}, "isotropic_a_MHz": {"HSE06": 0.37, "DD-PBE0": 0.44, "r²SCAN": 1.22, "PBEsol": 0.95, "PBEsol on the mesh": 0.34}, "core's_part_of_a_in_HSE06_MHz": -0.58, "axial_b_MHz": {"HSE06": 0.67, "DD-PBE0": 0.69, "r²SCAN": 0.79, "PBEsol": 0.63, "PBEsol on the mesh": 0.46}, "principal_values_in_HSE06_MHz": [1.71, -0.38, -0.21], "axis_of_b_in_HSE06": "0.15 -0.70 0.70"}, {"nucleus": "¹¹⁵In", "count": 1, "role": "the one with the most spin in HSE06", "place_Å": "1.50 3.06 -3.05", "neighbours": "3 P at 2.53 to 2.54 Å", "spin_on_each_atom": {"HSE06": 0.287, "DD-PBE0": 0.267, "r²SCAN": 0.276, "PBEsol": 0.248, "PBEsol on the mesh": 0.246}, "spin_in_its_sphere_in_HSE06": {"s": 0.028, "p": 0.129, "d": 0.004}, "isotropic_a_MHz": {"HSE06": 585, "DD-PBE0": 531, "r²SCAN": 556, "PBEsol": 483, "PBEsol on the mesh": 470}, "axial_b_MHz": {"HSE06": 74.2, "DD-PBE0": 71.6, "r²SCAN": 75.9, "PBEsol": 67.3, "PBEsol on the mesh": 66.8}, "principal_values_in_HSE06_MHz": [734, 512, 510], "axis_of_b_in_HSE06": "0.58 0.58 -0.58"}, {"nucleus": "¹¹⁵In", "count": 2, "place_Å": "-1.62 3.13 0.10", "from_the_nearest_atom_with_the_most_spin_Å": 4.43, "neighbours": "3 P at 2.52 Å", "spin_on_each_atom": {"HSE06": 0.155, "DD-PBE0": 0.151, "r²SCAN": 0.149, "PBEsol": 0.149, "PBEsol on the mesh": 0.145}, "spin_in_its_sphere_in_HSE06": {"s": 0.006, "p": 0.066, "d": 0.004}, "isotropic_a_MHz": {"HSE06": 88.8, "DD-PBE0": 84.6, "r²SCAN": 80.0, "PBEsol": 85.3, "PBEsol on the mesh": 73.6}, "axial_b_MHz": {"HSE06": 37.2, "DD-PBE0": 38.5, "r²SCAN": 38.7, "PBEsol": 39.3, "PBEsol on the mesh": 37.9}, "principal_values_in_HSE06_MHz": [163, 52.0, 51.3], "axis_of_b_in_HSE06": "0.60 -0.56 -0.58"}, {"nucleus": "¹¹⁵In", "count": 2, "place_Å": "4.43 5.93 -2.98", "from_the_nearest_atom_with_the_most_spin_Å": 4.11, "neighbours": "4 P at 2.55 to 2.59 Å", "spin_on_each_atom": {"HSE06": 0.009, "DD-PBE0": 0.009, "r²SCAN": 0.008, "PBEsol": 0.009, "PBEsol on the mesh": 0.008}, "spin_in_its_sphere_in_HSE06": {"s": 0.002, "p": 0.005, "d": 0.002}, "isotropic_a_MHz": {"HSE06": 57.1, "DD-PBE0": 56.0, "r²SCAN": 54.5, "PBEsol": 56.5, "PBEsol on the mesh": 43.3}, "axial_b_MHz": {"HSE06": 3.58, "DD-PBE0": 3.52, "r²SCAN": 3.73, "PBEsol": 3.3, "PBEsol on the mesh": 3.22}, "principal_values_in_HSE06_MHz": [64.2, 54.0, 53.0], "axis_of_b_in_HSE06": "-0.40 -0.46 0.79"}, {"nucleus": "³¹P", "count": 1, "place_Å": "-0.03 4.48 -4.48", "from_the_nearest_atom_with_the_most_spin_Å": 2.53, "neighbours": "4 In at 2.53 to 2.58 Å", "spin_on_each_atom": {"HSE06": 0.041, "DD-PBE0": 0.041, "r²SCAN": 0.043, "PBEsol": 0.04, "PBEsol on the mesh": 0.038}, "spin_in_its_sphere_in_HSE06": {"s": 0.002, "p": 0.019, "d": 0.001}, "isotropic_a_MHz": {"HSE06": 30.3, "DD-PBE0": 23.8, "r²SCAN": 35.7, "PBEsol": 19.7, "PBEsol on the mesh": 21.1}, "axial_b_MHz": {"HSE06": 13.3, "DD-PBE0": 13.6, "r²SCAN": 14.2, "PBEsol": 12.9, "PBEsol on the mesh": 12.0}, "principal_values_in_HSE06_MHz": [56.9, 17.9, 16.2], "axis_of_b_in_HSE06": "0.31 -0.67 0.67"}, {"nucleus": "¹¹⁵In", "count": 1, "place_Å": "1.49 5.95 -5.95", "from_the_nearest_atom_with_the_most_spin_Å": 4.1, "neighbours": "4 P at 2.55 to 2.58 Å", "spin_on_each_atom": {"HSE06": 0.009, "DD-PBE0": 0.009, "r²SCAN": 0.008, "PBEsol": 0.009, "PBEsol on the mesh": 0.009}, "spin_in_its_sphere_in_HSE06": {"s": 0.002, "p": 0.005, "d": 0.002}, "isotropic_a_MHz": {"HSE06": 43.9, "DD-PBE0": 40.7, "r²SCAN": 39.6, "PBEsol": 38.3, "PBEsol on the mesh": 45.5}, "axial_b_MHz": {"HSE06": 4.04, "DD-PBE0": 3.97, "r²SCAN": 4.16, "PBEsol": 3.71, "PBEsol on the mesh": 3.7}, "principal_values_in_HSE06_MHz": [52.0, 40.3, 39.4], "axis_of_b_in_HSE06": "0.72 0.49 -0.49"}, {"nucleus": "³¹P", "count": 2, "place_Å": "2.93 1.49 -4.44", "from_the_nearest_atom_with_the_most_spin_Å": 2.54, "neighbours": "4 In at 2.54 to 2.59 Å", "spin_on_each_atom": {"HSE06": 0.028, "DD-PBE0": 0.029, "r²SCAN": 0.03, "PBEsol": 0.028, "PBEsol on the mesh": 0.029}, "spin_in_its_sphere_in_HSE06": {"s": 0.001, "p": 0.011, "d": 0.001}, "isotropic_a_MHz": {"HSE06": 24.6, "DD-PBE0": 20.5, "r²SCAN": 28.6, "PBEsol": 17.8, "PBEsol on the mesh": 15.0}, "axial_b_MHz": {"HSE06": 8.52, "DD-PBE0": 8.79, "r²SCAN": 9.16, "PBEsol": 8.14, "PBEsol on the mesh": 9.11}, "principal_values_in_HSE06_MHz": [41.7, 16.9, 15.2], "axis_of_b_in_HSE06": "0.69 -0.32 -0.65"}, {"nucleus": "¹¹⁵In", "count": 2, "caution": "Some of these results are doubtful; see the notes after them.", "place_Å": "-4.40 -2.93 -2.94", "from_the_nearest_atom_with_the_most_spin_Å": 8.4, "neighbours": "4 P at 2.55 to 2.60 Å", "spin_on_each_atom": {"HSE06": 0.004, "DD-PBE0": 0.005, "r²SCAN": 0.004, "PBEsol": 0.005, "PBEsol on the mesh": 0.004}, "spin_in_its_sphere_in_HSE06": {"s": 0.001, "p": 0.002, "d": 0.001}, "isotropic_a_MHz": {"HSE06": 32.9, "DD-PBE0": 35.1, "r²SCAN": 32.3, "PBEsol": 39.2, "PBEsol on the mesh": 24.4}, "axial_b_MHz": {"HSE06": 1.65, "DD-PBE0": 1.7, "r²SCAN": 1.79, "PBEsol": 1.65, "PBEsol on the mesh": 1.55}, "principal_values_in_HSE06_MHz": [36.2, 31.6, 31.0], "axis_of_b_in_HSE06": "0.43 0.33 0.84", "notes_on_the_results": {"caution": ["Between the one k-point and the mesh, PBEsol differs by over a third in this shell's largest hyperfine coupling, so every method is rough there."]}}], "agreement_between_methods": {"about": "Each is against HSE06. The overlap is 1 − Σ|s − s′|/Σ(|s| + |s′|) over all atoms, and is 1 where their spins are the same. The counts and the mean are over the shells above that have a principal value of 5 MHz or more in HSE06, and the mean is of the changes' sizes, in the principal value whose axis lies nearest to that of HSE06's largest.", "DD-PBE0": {"overlap_of_the_atoms'_spins": 0.97, "shells_with_the_same_sign_of_a": "7 of 7", "same_strongest_shell": true, "mean_change_in_the_largest_principal_value_percent": 6}, "r²SCAN": {"overlap_of_the_atoms'_spins": 0.97, "shells_with_the_same_sign_of_a": "7 of 7", "same_strongest_shell": true, "mean_change_in_the_largest_principal_value_percent": 6}, "PBEsol": {"overlap_of_the_atoms'_spins": 0.95, "shells_with_the_same_sign_of_a": "7 of 7", "same_strongest_shell": true, "mean_change_in_the_largest_principal_value_percent": 12}}, "host_crystal": {"space_group": "F-43m", "primitive_cell_Å": ["2.9534 -2.9534 0.0000", "-2.9534 0.0000 -2.9533", "2.9534 2.9534 0.0000"], "supercell_matrix": [[-3, -6, -3], [-3, 0, 3], [-3, 0, -3]], "nearest_image_Å": 17.7}, "run_times": ["a rough start in PBEsol or PBEsol+U, an HSE06 relaxation, and the couplings in HSE06 and then in the three other methods, and in PBEsol on a mesh, in VASP (215 atoms): 15,253 s on 32 vCPUs (Intel Xeon)."]}